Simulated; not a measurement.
{"formula": "AgAu4Zn", "space_group": "C2/m", "property": "Mössbauer parameters", "of": {"nucleus": "197Au"}, "method": {"name": "r²SCAN", "program": "dft", "known_error": "Those of linear gold(I) were 11 to 38% too small, and those of square-planar gold(III) up to 1.9 mm/s off, most of all where the measured one is near zero."}, "notes": ["Spin–orbit coupling is left out, which can move the gradients at and beside Au. In our tests it moved some heavy elements' by next to nothing, and Bi's in Bi₂Se₃ by over half."], "caution": "Some of these results are doubtful; see the notes after them.", "values": {"sites": {"Au1": {"isomer_shift_mm_per_s": null, "quadrupole_splitting_mm_per_s": 0.6, "Vzz_1e21_V_per_m2": 5.51, "asymmetry": 0.41, "Vzz_axis": "at 37° to its shortest bond (to Zn)"}, "Au2": {"isomer_shift_mm_per_s": null, "quadrupole_splitting_mm_per_s": -0.55, "Vzz_1e21_V_per_m2": -5.1, "asymmetry": 0.26, "Vzz_axis": "at 48° to its shortest bond (to Ag)"}}}, "structure": {"cell": {"a": 4.944, "b": 8.824, "c": 4.909, "beta": 108.34}, "sites": [["Ag", "2a", 0, 0, 0], ["Au", "4g", 0, 0.339, 0], ["Au", "4h", 0, 0.1645, 0.5], ["Zn", "2d", 0, 0.5, 0.5]], "relaxed_in": "r²SCAN", "starting_structure": "a calculated one from the Alexandria database"}, "ground_state": {"method": "r²SCAN", "program": "dft", "energy_above_hull_meV_per_atom": 28, "magnetic_order": "none"}, "notes_on_the_results": {"notes": ["The parameters are for atoms at rest. Velocities are for the γ ray of 77.3 keV. The splitting has the sign of eQVzz, for the ground level's tabulated quadrupole moment Q of +547 mb (Stone, IAEA, INDC(NDS)-0833, 2021). A site's number counts its element's sites in the structure's order.", "At Au1 the isomer shift comes out as +0.15 mm/s.", "At Au1, a coarser mesh of k-points changes the quadrupole splitting by 0.03 mm/s.", "At Au2 the isomer shift comes out as +0.48 mm/s.", "At Au2, a coarser mesh of k-points changes the quadrupole splitting by 0.03 mm/s.", "By Löwdin's projections in the DFT code, Au1's d orbitals hold 9.79 electrons, and dxy + dx²−y² − (dxz + dyz)/2 − dz² is 0.00, with z along the axis of Vzz; Au2's d orbitals hold 9.79 electrons, and dxy + dx²−y² − (dxz + dyz)/2 − dz² is +0.01, with z along the axis of Vzz. These counts move charge from anions to cations, so they compare only between sites with like neighbours, and to about 0.03 electron. A positive imbalance makes Vzz more positive, but uneven p orbitals, which aren't counted, often outweigh it.", "The isomer shift is against a source in Pt, from the density at the nucleus by a straight line that is fitted to the measured shifts of 12 sites. It misses those by nearly a fifth of their range, so the shift isn't given as a value."]}, "run_times": {"this_property": ["r²SCAN single point with electric field gradients (6 atoms, 4,624 k-points): 40 s on 16 vCPUs (Intel Xeon).", "r²SCAN single point with electric field gradients on a coarser k-mesh as a check (6 atoms, 13×13×13 k-mesh): 1.8 min on 4 vCPUs (Intel Xeon).", "r²SCAN single point (6 atoms, 840 k-points): 35 s on 4 vCPUs (AMD EPYC).", "Together these used 20 vCPU-minutes."]}}